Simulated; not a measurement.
{"material": "amorphous SiO₂/largely crystalline HfO₂ with an oxide layer of 50% Li and 50% Sr", "family": "dipole layers between amorphous silica and largely crystalline hafnia", "design": {"dopant": "Sr", "codopant": "Li", "share": 50}, "added_cations_1e14_per_cm2": {"Li": 3.63, "Sr": 3.63}, "method": "Learned potentials made this structure. NEP89 quenched the two films, and PET-MAD relaxed them, and then, with every mass set to 25 u, melted the middle of the stack at 5000 K, held it at 3200 K for 4.5 ps, cooled it to 1400 K in 9 ps and then to 100 K, and relaxed it. r²SCAN at 500 eV (PAW, Γ point, dipole correction) then relaxed it for up to 12 steps, towards 0.12 eV/Å. Atoms tagged 0 stayed where the potentials put them, and those tagged 2 moved as one body. The undoped stacks' and crystalline oxides' values were calculated beforehand in the DFT code, with the same PAW files. A threshold shift is the vacuum step of a blank, which is the same stack with a layer of HfO₂, less this stack's.", "check_against_measurements": "This method missed its check: for six elements, differences between mean shifts were 0.32 V off, where 0.25 was allowed and predicting no change gives 0.44. That supports a large change's direction, and not its size. The other quantities are unchecked. No measured shift was compared for Li. Measured with Sr alone, in other stacks: the most negative of five caps of unknown dose (Kirsch et al., Applied Physics Letters, 2008), whose shifts were 0.25 to 0.6 V in size (Sivasubramani et al., VLSI Symposium 2007).", "limits": "There is no silicon channel, gate metal or fixed charge, and the layer was put at the interface by hand. The potentials have no explicit long-range electrostatics. PET-MAD's energies favour large dipoles more than r²SCAN's do, so it probably exaggerates differences between layers. The slab's free faces can set its gap. The melt's height is fixed by an assumed volume for each oxide, which the added thickness mostly repeats.", "note": "This is one small glass. Its step scatters from glass to glass by 0.6 to 1.2 V, depending on the layer, so only the mean of many is a prediction. A state's shares are as the DFT code divides it among the atoms, and another division would give other shares.", "zero_of_the_shifts": "The blank only adds HfO₂ to HfO₂, which should shift nothing, yet its vacuum step lies 0.26 ± 0.05 V from that of the stack with no layer, for an unknown cause. So the zero of these shifts is unsure by about that much, and those from the blank were mostly more negative than the measured ones.", "threshold_shift_of_all_cells_V": {"mean": -0.884, "standard_error": 0.082, "cells": 128, "mean_from_the_stack_with_no_layer": -0.619}, "r2SCAN": {"vacuum_step_hafnia_less_silica_eV": 1.522, "slab_gap_eV": 2.743, "highest_filled_state_shares": {"O": 0.95, "Si": 0.0, "Hf": 0.05, "Li": 0.0, "Sr": 0.0}, "lowest_empty_state_shares": {"O": 0.68, "Si": 0.29, "Hf": 0.0, "Li": 0.01, "Sr": 0.01}, "threshold_shift_V": -3.149, "largest_force_left_eV_per_angstrom": 0.075, "dopants": {"Li": {"effective_coordination_number": 3.04, "oxygen_bond_angstrom": 1.915, "share_of_its_oxygens_on_Si": 0.64, "share_of_its_oxygens_on_Hf": 0.45}, "Sr": {"effective_coordination_number": 4.83, "oxygen_bond_angstrom": 2.454, "share_of_its_oxygens_on_Si": 0.64, "share_of_its_oxygens_on_Hf": 0.57}}, "Si_O_Si_bridges": 41, "oxygens_on_one_Si": 13, "O_O_bonds": 0}, "structure_from_the_learned_potentials": {"cell_angstrom": [10.5, 10.5, 28.0], "elements": "O O O Si O Si Si Si O O O O O O Si O Si Si O O O O O O Si O Si O O Si Si Si O Si O O O Si Si O O O O O O O O Si O O O Si O Si O O O O O O Si O Si O Si O Si O Si O Si O O O O O O O Hf O O O O O O Hf Hf Hf O Hf O Hf O O Hf O O O O O O O O O O Hf O O Hf O O O O Hf O Hf Hf O O O O Hf O Hf O O Hf O O O Hf Hf O O Hf Hf Hf Hf O Hf Hf O O Hf O Li O Li O Sr O Li Sr Sr O Sr O Li", "tags": "10100011111111100111100011000101010111110011101110101110000000100111000011211211212212221111122212121121122211221111222221211221111121222221222111111111111111", "positions_angstrom": [[5.138, 10.366, 12.305], [4.009, 0.845, 5.648], [1.838, 3.068, 12.014], [4.506, 9.771, 5.763], [3.148, 3.468, 6.115], [2.521, 4.906, 6.711], [3.566, 5.246, 9.621], [9.328, 2.932, 9.115], [6.058, 0.988, 14.635], [0.585, 5.041, 10.591], [10.444, 0.322, 15.562], [9.878, 8.048, 15.454], [2.754, 6.375, 10.383], [5.404, 7.841, 11.295], [5.639, 1.257, 13.133], [4.399, 2.02, 8.008], [7.486, 9.611, 5.954], [4.224, 2.262, 9.614], [3.271, 1.335, 10.579], [2.228, 0.829, 13.111], [7.434, 9.321, 11.911], [7.993, 0.663, 5.813], [10.472, 0.589, 6.197], [8.596, 8.468, 5.54], [5.924, 9.392, 11.29], [7.422, 6.183, 10.53], [9.773, 7.464, 6.096], [3.448, 8.718, 5.051], [9.188, 4.302, 8.225], [2.97, 1.827, 12.165], [3.411, 1.947, 6.71], [9.164, 4.103, 13.959], [0.634, 7.739, 5.206], [1.346, 3.591, 10.578], [2.069, 1.305, 7.368], [8.055, 3.977, 15.141], [1.236, 6.785, 12.514], [8.919, 9.706, 11.315], [1.24, 6.523, 10.971], [8.431, 3.191, 10.484], [2.666, 6.396, 6.003], [0.243, 10.16, 8.593], [8.927, 8.972, 9.856], [2.918, 3.714, 9.897], [10.492, 4.246, 14.909], [9.349, 5.873, 6.023], [5.855, 9.85, 9.723], [0.485, 9.28, 15.617], [0.688, 7.765, 10.047], [8.902, 1.745, 8.091], [5.533, 2.79, 10.188], [9.834, 4.478, 6.736], [5.056, 5.406, 10.152], [8.398, 2.135, 11.812], [0.368, 2.691, 9.663], [1.863, 9.152, 6.892], [10.144, 7.732, 7.672], [6.03, 9.548, 5.181], [9.42, 3.087, 5.931], [0.948, 4.583, 6.885], [9.185, 1.55, 6.491], [3.348, 5.159, 8.069], [6.007, 6.754, 10.18], [7.209, 9.273, 7.517], [2.166, 7.961, 5.777], [6.911, 1.898, 12.322], [10.261, 8.637, 9.013], [9.299, 2.737, 12.998], [1.078, 0.036, 7.253], [4.611, 9.432, 7.36], [5.838, 8.989, 8.315], [5.655, 7.423, 8.703], [8.219, 2.217, 17.011], [5.528, 2.548, 17.242], [1.549, 4.232, 22.896], [2.956, 2.152, 17.127], [8.11, 7.683, 19.0], [3.988, 0.723, 22.946], [9.574, 0.796, 17.52], [5.748, 4.224, 19.31], [1.584, 2.486, 20.939], [8.191, 4.189, 18.637], [1.548, 0.732, 22.893], [6.801, 7.727, 22.897], [0.393, 0.698, 19.14], [5.426, 4.226, 21.423], [0.178, 4.229, 21.421], [8.094, 5.975, 22.521], [0.52, 4.231, 19.363], [6.964, 2.521, 18.768], [5.473, 5.975, 17.29], [1.664, 5.935, 18.784], [3.27, 4.256, 15.414], [3.991, 4.225, 22.947], [5.426, 0.724, 21.424], [9.239, 0.728, 22.949], [2.921, 0.738, 19.208], [1.586, 9.477, 20.939], [0.359, 7.668, 19.252], [9.242, 4.227, 22.946], [2.928, 7.731, 19.208], [0.266, 5.856, 17.258], [9.557, 2.48, 21.131], [0.236, 2.629, 17.279], [8.259, 6.093, 17.001], [8.092, 9.475, 22.522], [9.562, 9.48, 21.133], [4.309, 2.475, 21.133], [7.093, 9.494, 18.816], [2.913, 4.23, 18.679], [6.836, 5.978, 20.937], [9.56, 5.978, 21.127], [2.964, 6.333, 17.138], [4.158, 4.275, 17.098], [8.457, 9.529, 17.221], [9.283, 4.222, 16.874], [8.091, 2.477, 22.523], [4.311, 9.474, 21.131], [6.837, 9.472, 20.94], [6.8, 4.229, 22.893], [1.55, 7.726, 22.89], [4.296, 0.746, 17.745], [1.587, 5.974, 20.934], [9.539, 7.607, 17.561], [1.769, 8.804, 14.815], [4.311, 5.975, 21.13], [0.175, 0.731, 21.423], [5.642, 0.762, 19.275], [8.927, 5.299, 12.931], [5.641, 7.739, 19.274], [1.849, 9.461, 18.881], [1.671, 2.54, 18.779], [9.242, 7.725, 22.943], [8.151, 0.763, 19.062], [0.178, 7.726, 21.418], [5.429, 7.724, 21.424], [2.842, 5.974, 22.519], [2.841, 2.477, 22.522], [3.991, 7.724, 22.947], [6.951, 5.897, 18.715], [2.842, 9.474, 22.521], [6.834, 2.476, 20.94], [6.798, 0.726, 22.893], [4.314, 7.751, 17.75], [5.73, 9.542, 17.273], [6.845, 2.523, 15.65], [9.022, 0.814, 11.135], [8.888, 5.258, 11.093], [0.601, 9.177, 17.284], [1.6, 2.311, 15.09], [9.958, 9.138, 12.349], [6.795, 10.277, 15.884], [1.874, 9.156, 12.514], [1.677, 6.135, 15.034], [4.376, 2.278, 12.856], [8.619, 7.499, 13.534], [3.252, 9.505, 17.348], [6.578, 4.187, 10.448]]}, "structure_after_r2SCAN": {"cell_angstrom": [10.5, 10.5, 28.0], "elements": "O O O Si O Si Si Si O O O O O O Si O Si Si O O O O O O Si O Si O O Si Si Si O Si O O O Si Si O O O O O O O O Si O O O Si O Si O O O O O O Si O Si O Si O Si O Si O Si O O O O O O O Hf O O O O O O Hf Hf Hf O Hf O Hf O O Hf O O O O O O O O O O Hf O O Hf O O O O Hf O Hf Hf O O O O Hf O Hf O O Hf O O O Hf Hf O O Hf Hf Hf Hf O Hf Hf O O Hf O Li O Li O Sr O Li Sr Sr O Sr O Li", "tags": "10100011111111100111100011000101010111110011101110101110000000100111000011211211212212221111122212121121122211221111222221211221111121222221222111111111111111", "positions_angstrom": [[4.986, 10.262, 12.256], [4.009, 0.845, 5.648], [1.797, 3.061, 11.984], [4.506, 9.771, 5.763], [3.148, 3.468, 6.115], [2.521, 4.906, 6.711], [3.58, 5.222, 9.621], [9.322, 2.925, 9.119], [5.911, 0.821, 14.566], [0.603, 5.046, 10.519], [9.909, 0.176, 15.438], [9.396, 7.895, 15.384], [2.784, 6.376, 10.348], [5.404, 7.764, 11.272], [5.541, 1.14, 13.076], [4.399, 2.02, 8.008], [7.486, 9.611, 5.954], [4.205, 2.241, 9.624], [3.217, 1.327, 10.553], [2.112, 0.808, 13.082], [7.335, 9.318, 11.862], [7.993, 0.663, 5.813], [10.472, 0.589, 6.197], [8.596, 8.468, 5.54], [5.833, 9.34, 11.26], [7.446, 6.144, 10.457], [9.773, 7.464, 6.096], [3.448, 8.718, 5.051], [9.188, 4.302, 8.225], [2.893, 1.795, 12.16], [3.411, 1.947, 6.71], [8.855, 4.014, 13.975], [0.634, 7.739, 5.206], [1.341, 3.588, 10.55], [2.069, 1.305, 7.368], [7.69, 3.824, 15.076], [1.269, 6.707, 12.478], [8.859, 9.604, 11.337], [1.27, 6.518, 10.935], [8.406, 3.093, 10.472], [2.666, 6.396, 6.003], [0.243, 10.16, 8.593], [8.909, 8.934, 9.839], [2.918, 3.702, 9.88], [10.148, 4.154, 14.932], [9.349, 5.873, 6.023], [5.792, 9.841, 9.707], [-0.041, 9.153, 15.581], [0.722, 7.778, 10.023], [8.902, 1.745, 8.091], [5.525, 2.771, 10.171], [9.834, 4.478, 6.736], [5.082, 5.362, 10.108], [8.329, 2.011, 11.798], [0.369, 2.69, 9.625], [1.863, 9.152, 6.892], [10.144, 7.732, 7.672], [6.03, 9.548, 5.181], [9.42, 3.087, 5.931], [0.948, 4.583, 6.885], [9.185, 1.55, 6.491], [3.348, 5.159, 8.069], [6.023, 6.712, 10.147], [7.209, 9.273, 7.517], [2.166, 7.961, 5.777], [6.828, 1.698, 12.219], [10.26, 8.636, 9.02], [9.139, 2.667, 13.007], [1.078, 0.036, 7.253], [4.611, 9.432, 7.36], [5.838, 8.989, 8.315], [5.655, 7.423, 8.703], [7.727, 2.101, 16.999], [5.025, 2.367, 17.15], [0.972, 4.07, 22.82], [2.45, 2.005, 17.076], [7.563, 7.544, 18.934], [3.41, 0.561, 22.869], [9.045, 0.634, 17.47], [5.176, 4.06, 19.202], [1.007, 2.324, 20.863], [7.644, 4.047, 18.615], [0.97, 0.57, 22.816], [6.223, 7.565, 22.82], [-0.156, 0.542, 19.082], [4.848, 4.064, 21.346], [-0.4, 4.067, 21.344], [7.516, 5.814, 22.444], [-0.071, 4.069, 19.245], [6.424, 2.364, 18.707], [4.958, 5.827, 17.206], [1.129, 5.775, 18.73], [2.82, 4.094, 15.355], [3.413, 4.063, 22.87], [4.848, 0.563, 21.347], [8.661, 0.566, 22.872], [2.379, 0.582, 19.148], [1.009, 9.315, 20.862], [-0.194, 7.521, 19.172], [8.664, 4.065, 22.87], [2.375, 7.574, 19.144], [-0.248, 5.734, 17.198], [8.98, 2.318, 21.054], [-0.258, 2.434, 17.197], [7.743, 5.926, 16.967], [7.514, 9.313, 22.445], [8.984, 9.318, 21.056], [3.731, 2.313, 21.056], [6.536, 9.338, 18.749], [2.359, 4.069, 18.628], [6.258, 5.816, 20.861], [8.982, 5.816, 21.051], [2.451, 6.15, 17.099], [3.658, 4.103, 17.073], [7.894, 9.376, 17.122], [8.823, 4.077, 16.927], [7.513, 2.315, 22.447], [3.733, 9.312, 21.054], [6.259, 9.31, 20.863], [6.223, 4.067, 22.817], [0.972, 7.564, 22.814], [3.758, 0.577, 17.69], [1.009, 5.812, 20.858], [8.997, 7.461, 17.515], [1.31, 8.692, 14.876], [3.733, 5.813, 21.054], [-0.403, 0.569, 21.346], [5.1, 0.597, 19.199], [8.646, 5.214, 12.93], [5.091, 7.583, 19.196], [1.3, 9.313, 18.828], [1.142, 2.378, 18.722], [8.664, 7.563, 22.866], [7.615, 0.589, 18.987], [-0.4, 7.564, 21.342], [4.851, 7.562, 21.347], [2.264, 5.812, 22.442], [2.263, 2.315, 22.445], [3.413, 7.562, 22.87], [6.403, 5.748, 18.653], [2.264, 9.312, 22.444], [6.256, 2.314, 20.864], [6.22, 0.564, 22.817], [3.763, 7.595, 17.696], [5.183, 9.387, 17.186], [6.439, 2.381, 15.632], [9.062, 0.711, 11.181], [8.883, 5.243, 11.135], [0.015, 9.093, 17.242], [1.135, 2.178, 15.051], [9.788, 8.9, 12.385], [6.408, 10.063, 15.9], [1.678, 9.09, 12.689], [1.245, 6.002, 15.018], [4.323, 2.211, 12.804], [8.112, 7.395, 13.53], [2.699, 9.347, 17.298], [6.602, 4.147, 10.43]]}, "run_times": ["melt and quench of 2 cells with the learned potential PET-MAD, 64 runs (158 atoms): 2,682 to 5,552 s each on 4 vCPUs (AMD EPYC, Intel Xeon).", "r²SCAN relaxation, 128 runs (158 atoms): 75 to 1,528 s each on 16 vCPUs (AMD EPYC, Intel Xeon).", "HSE06 single point, 4 runs (158 atoms): 374 to 922 s each on 16 vCPUs (AMD EPYC, Intel Xeon)."]}